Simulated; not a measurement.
{"formula": "C13H9NO5", "space_group": "P-1", "property": "electric field gradients and quadrupole couplings", "method": {"name": "r²SCAN+rVV10", "program": "dft", "known_error": "In our tests on 74 crystals, 83 quadrupole couplings of various elements lay typically 10% from the measured ones, and within 25% four times in five, though small ones can be far off."}, "notes": ["The gradients are for atoms at rest. Vzz is the tensor's principal value of largest size. A coupling is the size of eQVzz/h, for the isotope's tabulated quadrupole moment Q (Stone, IAEA, INDC(NDS)-0833, 2021). A site's number counts its element's sites in the structure's order.", "Our tests had no ²H, and no ¹⁴N in a molecule. Where water or a CH₃, NH₃ or NH₄ group turns, a measured coupling is an average, and can be far smaller.", "The remaining notes are on the crystal's structure and ground state.", "In a crystal of molecules, the gap in r²SCAN+rVV10 was typically 35 to 45% narrower than by G₀W₀ in our tests."], "caution": "Some of these results are doubtful; see the notes after them.", "structure": {"cell": {"a": 7.291, "b": 7.618, "c": 10.062, "alpha": 77.92, "beta": 86.71, "gamma": 83.73}, "sites": [["C", "2i", 0.0962, 0.373, 0.2618], ["C", "2i", 0.1087, 0.2588, 0.3896], ["C", "2i", 0.1682, 0.5372, 0.246], ["C", "2i", 0.1742, 0.6827, 0.1247], ["C", "2i", 0.1901, 0.3088, 0.4967], ["C", "2i", 0.2473, 0.5884, 0.3531], ["C", "2i", 0.2354, 0.9724, 0.8473], ["C", "2i", 0.2601, 0.4756, 0.48], ["C", "2i", 0.2587, 0.0653, 0.9606], ["C", "2i", 0.2725, 0.9934, 0.0948], ["C", "2i", 0.3016, 0.772, 0.306], ["C", "2i", 0.2826, 0.2571, 0.9207], ["C", "2i", 0.3792, 0.7742, 0.7146], ["H", "2i", 0.0317, 0.3363, 0.1786], ["H", "2i", 0.0537, 0.1292, 0.4052], ["H", "2i", 0.1969, 0.2185, 0.5951], ["H", "2i", 0.2991, 0.0814, 0.162], ["H", "2i", 0.2701, 0.6846, 0.7308], ["H", "2i", 0.2987, 0.3234, 1.0069], ["H", "2i", 0.3203, 0.5139, 0.5643], ["H", "2i", 0.3604, 0.8763, 0.6218], ["H", "2i", 0.513, 0.6969, 0.7113], ["O", "2i", 0.1161, 0.6922, 0.0132], ["O", "2i", 0.1059, 0.0087, 0.7727], ["O", "2i", 0.2905, 0.3408, 0.8036], ["O", "2i", 0.3643, 0.8711, 0.3666], ["O", "2i", 0.3824, 0.8585, 0.8302], ["N", "2i", 0.2616, 0.8206, 0.1641]], "relaxed_in": "r²SCAN+rVV10", "starting_structure": "a measured one from the Crystallography Open Database"}, "values": {"sites": {"C1": {"Vzz_1e21_V_per_m2": 3.51, "asymmetry": 0.17}, "C2": {"Vzz_1e21_V_per_m2": 3.58, "asymmetry": 0.07}, "C3": {"Vzz_1e21_V_per_m2": 2.39, "asymmetry": 0.65}, "C4": {"Vzz_1e21_V_per_m2": 3.29, "asymmetry": 0.97}, "C5": {"Vzz_1e21_V_per_m2": 3.85, "asymmetry": 0.19}, "C6": {"Vzz_1e21_V_per_m2": 2.38, "asymmetry": 0.66}, "C7": {"Vzz_1e21_V_per_m2": 3.24, "asymmetry": 0.92}, "C8": {"Vzz_1e21_V_per_m2": 3.45, "asymmetry": 0.14}, "C9": {"Vzz_1e21_V_per_m2": 0.96, "asymmetry": 0.97}, "C10": {"Vzz_1e21_V_per_m2": -3.61, "asymmetry": 0.73}, "C11": {"Vzz_1e21_V_per_m2": 3.36, "asymmetry": 0.96}, "C12": {"Vzz_1e21_V_per_m2": 4.66, "asymmetry": 0.12}, "C13": {"Vzz_1e21_V_per_m2": 5.18, "asymmetry": 0.04}, "H1": {"Vzz_1e21_V_per_m2": 2.76, "asymmetry": 0.03, "isotope": "2H", "quadrupole_coupling_size_MHz": 0.191, "highest_NQR_line_MHz": 0.145}, "H2": {"Vzz_1e21_V_per_m2": 2.85, "asymmetry": 0.04, "isotope": "2H", "quadrupole_coupling_size_MHz": 0.197, "highest_NQR_line_MHz": 0.15}, "H3": {"Vzz_1e21_V_per_m2": 2.79, "asymmetry": 0.04, "isotope": "2H", "quadrupole_coupling_size_MHz": 0.193, "highest_NQR_line_MHz": 0.146}, "H4": {"Vzz_1e21_V_per_m2": 2.71, "asymmetry": 0.1, "isotope": "2H", "quadrupole_coupling_size_MHz": 0.187, "highest_NQR_line_MHz": 0.145}, "H5": {"Vzz_1e21_V_per_m2": 2.74, "asymmetry": 0.11, "isotope": "2H", "quadrupole_coupling_size_MHz": 0.19, "highest_NQR_line_MHz": 0.147}, "H6": {"Vzz_1e21_V_per_m2": 2.46, "asymmetry": 0.06, "isotope": "2H", "quadrupole_coupling_size_MHz": 0.17, "highest_NQR_line_MHz": 0.13}, "H7": {"Vzz_1e21_V_per_m2": 2.88, "asymmetry": 0.03, "isotope": "2H", "quadrupole_coupling_size_MHz": 0.199, "highest_NQR_line_MHz": 0.151}, "H8": {"Vzz_1e21_V_per_m2": 2.73, "asymmetry": 0.09, "isotope": "2H", "quadrupole_coupling_size_MHz": 0.189, "highest_NQR_line_MHz": 0.146}, "H9": {"Vzz_1e21_V_per_m2": 2.83, "asymmetry": 0.1, "isotope": "2H", "quadrupole_coupling_size_MHz": 0.196, "highest_NQR_line_MHz": 0.152}, "O1": {"Vzz_1e21_V_per_m2": -15.8, "asymmetry": 0.12, "isotope": "17O", "quadrupole_coupling_size_MHz": 9.79, "highest_NQR_line_MHz": 2.93}, "O2": {"Vzz_1e21_V_per_m2": -14.4, "asymmetry": 0.06, "isotope": "17O", "quadrupole_coupling_size_MHz": 8.91, "highest_NQR_line_MHz": 2.67}, "O3": {"Vzz_1e21_V_per_m2": -17.7, "asymmetry": 0.27, "isotope": "17O", "quadrupole_coupling_size_MHz": 11.0, "highest_NQR_line_MHz": 3.24}, "O4": {"Vzz_1e21_V_per_m2": -15.8, "asymmetry": 0.19, "isotope": "17O", "quadrupole_coupling_size_MHz": 9.75, "highest_NQR_line_MHz": 2.91}, "O5": {"Vzz_1e21_V_per_m2": 15.3, "asymmetry": 0.38, "isotope": "17O", "quadrupole_coupling_size_MHz": 9.45, "highest_NQR_line_MHz": 2.76}, "N": {"Vzz_1e21_V_per_m2": -6.01, "asymmetry": 0.24, "Vzz_axis": "at 85° to its shortest bond (to C)", "isotope": "14N", "quadrupole_coupling_size_MHz": 2.97, "highest_NQR_line_MHz": 2.41}}}, "ground_state": {"method": "r²SCAN+rVV10", "program": "dft", "energy_above_hull_meV_per_atom": 271, "magnetic_order": "none"}, "notes_on_the_results": {"notes": ["By Löwdin's projections, N's p orbital along the axis of Vzz holds 1.51 electrons, and the two across it 1.20 each on average. These counts move charge from anions to cations, so they compare only between sites with like neighbours, and to about 0.03 electron. In our tests such counts followed large changes of a gradient, but not always those of about 10%.", "Where the asymmetry is near 1, Vzz's sign and axis say little.", "The remaining notes are on the crystal's structure and ground state.", "Its volume ends 7% smaller than in the measured structure from which it began. The calculation leaves out thermal and zero-point expansion."]}, "run_times": {"this_property": ["r²SCAN+rVV10 single point with electric field gradients (56 atoms, 75 k-points): 22 s on 16 vCPUs (AMD EPYC).", "r²SCAN+rVV10 single point (56 atoms, 75 k-points): 34 s on 16 vCPUs (AMD EPYC).", "Together these used 15 vCPU-minutes."]}}